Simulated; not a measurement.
{"formula": "SrNi3In2", "space_group": "P6/mmm", "property": "orbital make-up of the electronic states", "method": {"name": "r²SCAN, with Löwdin's projections of the states", "program": "our DFT code", "known_error": "In our tests on 61 crystals, our DFT code and VASP agreed within 0.05 eV on a centre and 1 point on a share nine times in ten, but another choice of orbitals often changes a share by 10 to 60% of itself, and typically moves a centre by 0.1 eV, or by 0.3 for an early metal's d and 0.7 for a metal's p."}, "notes": ["Our DFT code projects the states on free atoms' orbitals, made orthogonal by Löwdin's method, and our own script averages over energy, so counts and shares are approximate.", "A shell's centre is the mean energy of the middle 80% of its filled states, over all its element's atoms, and its marks are the means around their 10% and 90% points. Its count includes its share of the bonds, so a formally empty shell has one too.", "Energies are from the Fermi level, and states are counted down to −12 eV, or −17 for In 5s and In 5p. A shell may have gaps between its marks, so its centre is a mean and needn't be a level. Weight in a distant band can pull a mark far out, and the centre too.", "Densities of states are of both spins, and are converged to about 5%, except beside narrow peaks and in dips. Those at the Fermi level are averaged over about 0.1 eV, so beside a steep edge they take in its tail.", "The rest of the states lies in shells that aren't named, such as most elements' outer s, or in no orbital, as between the atoms. Most metals' empty p shells aren't projected on, so their neighbours' counts and shares take in part of that weight.", "The empty d shell of Sr is projected on for the shares, and not for the counts.", "The d shell of Sr is wide enough to take in part of the neighbours' states, so its weight at the Fermi level can be too high.", "These states are calculated without spin–orbit coupling, which would split In 5p."], "structure": {"cell": {"a": 5.615, "c": 4.054}, "sites": [["Sr", "1a", 0, 0, 0], ["Ni", "3g", 0.5, 0, 0.5], ["In", "2c", "1/3", "2/3", 0]], "relaxed_in": "r²SCAN", "starting_structure": "a calculated one from the Alexandria database"}, "values": {"filled_shells": {"Ni 3d": {"electrons_per_atom": 9.0, "centre_eV": -1.5, "lower_mark_eV": -2.5, "upper_mark_eV": -0.8}, "In 5s": {"electrons_per_atom": 1.3, "centre_eV": -6.1, "lower_mark_eV": -8.3, "upper_mark_eV": -2.2}, "In 5p": {"electrons_per_atom": 2.6, "centre_eV": -3.0, "lower_mark_eV": -6.2, "upper_mark_eV": -0.7}}, "states_at_the_fermi_level_per_eV_per_atom": 0.33, "mean_states_per_eV_per_atom_in_ranges_from_the_fermi_level": {"−1.5 to 0 eV": 1.68, "−0.3 to 0 eV": 0.44, "0 to 0.3 eV": 0.37, "0 to 1.5 eV": 0.5}, "shares_at_the_fermi_level_percent": {"Ni 3d": 52, "In 5p": 28, "Sr 4d": 7, "In 5s": 4, "the rest": 8}, "states_at_the_fermi_level_per_eV_per_atom_of_its_element": {"Sr 4d": 0.15, "Ni 3d": 0.35, "In 5s": 0.039, "In 5p": 0.28}}, "ground_state": {"method": "r²SCAN", "program": "our DFT code", "energy_above_hull_meV_per_atom": 146, "magnetic_order": "none"}, "notes_on_the_results": {"notes": ["Within 1.5 eV of the Fermi level the density of states, per eV and atom and averaged over about 0.1 eV, is highest (3.63) at −1.10 eV. It stays above half of that from −2.08 to −0.83 eV, which reaches beyond those 1.5 eV. Within 1.5 eV of the Fermi level it is lowest (0.32) at +0.05 eV."]}, "run_times": {"this_property": ["Our DFT code, r²SCAN single point with density of states, 2 runs (6 atoms, 441 k-points, 3,136-point k-mesh for the density of states): 39 s each on 4 vCPUs (Intel Xeon).", "Of these, the runs added for the analysis of the shells (methods run: r²SCAN) used 2.6 vCPU-minutes.", "Of these, the runs added for the analysis of the Fermi level (methods run: r²SCAN) used 2.6 vCPU-minutes.", "A calculation may also rest on runs that weren't added for it."]}}